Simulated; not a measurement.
{"formula": "Fe6RhIr", "space_group": "P4/mmm", "property": "Bader charges", "method": {"name": "r²SCAN, with Bader's analysis of the density", "program": "our DFT code", "known_error": "In our tests on over 100 crystals, our DFT code's and VASP's mean charges of an element differed by 0.01 e in the median, and by about 0.3 e at most, in perchlorates, where our DFT code's match a calculation with all the electrons."}, "notes": ["Sites are numbered by element in the order of the structure's list, and are given only where an element's atoms differ by 0.05 e or more.", "A Bader charge is not an oxidation state: in a salt it's usually smaller, and in an alloy it also counts how the atoms share the space.", "Our own script averages the atoms' charges, and gives any maximum of the density on a bond between two like atoms of a non-metal or metalloid to those atoms.", "Electrons between the atoms, as in an electride, count as an atom's unless the density has a maximum there.", "The values leave out spin–orbit coupling.", "The remaining notes are on the crystal's structure and ground state.", "r²SCAN puts the magnetic metals Cr, Fe and Co too low in energy beside many of their compounds, so one that has been made can seem unstable, most of all where that element is among its competing phases.", "The magnetic orders were compared without spin–orbit coupling, which is strong on Rh and Ir, and can change which is lowest.", "r²SCAN can give a metal moments that are too large, or that the real one lacks, and can choose the wrong order."], "values": {"mean_charges_e": {"Fe": 0.35, "Rh": -0.87, "Ir": -1.26}, "charges_of_unlike_sites_e": {"Fe1": 0.25, "Fe2": 0.18, "Fe3": 0.42}, "mean_basin_volumes_Å3": {"Fe": 10.9, "Rh": 16.8, "Ir": 19.0}}, "structure": {"cell": {"a": 4.154, "c": 5.867}, "sites": [["Fe", "1a", 0, 0, 0], ["Fe", "1d", 0.5, 0.5, 0.5], ["Fe", "4i", 0, 0.5, 0.2507], ["Rh", "1b", 0, 0, 0.5], ["Ir", "1c", 0.5, 0.5, 0]], "relaxed_in": "r²SCAN", "starting_structure": "a calculated one from the Open Quantum Materials Database"}, "ground_state": {"method": "r²SCAN", "program": "our DFT code", "energy_above_hull_meV_per_atom": 13, "magnetic_order": "ferromagnetic"}, "run_times": {"this_property": ["Our DFT code, r²SCAN single point with Bader charges (8 atoms, 864 k-points, spin-polarised): 91 s on 4 vCPUs (AMD EPYC)."]}}